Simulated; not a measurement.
{"material": "amorphous B₀.₈La₀.₂O₁.₅ on 4H-SiC", "family": "amorphous insulators on GaN and silicon carbide", "design": {"channel": "4H-SiC", "host": "B", "guest": "La", "share": 0.2, "nitrogen": 0}, "what": "one periodic stack of amorphous B₀.₈La₀.₂O₁.₅ and 4H-SiC(0001), with two interfaces", "formula": "La9B37C120H24O81Si120", "method": "Quenched from the melt with the learned potential PET-MAD, and partly relaxed in r²SCAN with the channel's inner planes held. The barriers use this stack's line-up, HSE06 edges for the channel, and dielectric-dependent PBE0 edges for the vibrating glass. The channel is two mirrored halves, whose backs are capped with hydrogen and face each other across a gap.", "check_against_measurements": {"summary": "Barriers for holes were compared with 18 photoemission values from three groups, mostly of simple oxides on GaN. A change of insulator within one group's values was 0.63 eV off, against 1.03 eV for predicting no change, but among the metal oxides alone it was hardly better than predicting no change. Barriers for electrons failed the same check (1.6 eV off, no better than no change), and oxynitrides, the interface's own dipole and the other properties are unchecked.", "properties": {"barrier for holes": {"bar": "missed, with an error in a change of 0.63 eV, where 0.5 was allowed and predicting no change gives 1.03", "least_change_taken_as_resolved": "0.65 eV"}}, "failed": {"barrier for electrons": "an error in a change of 1.63 eV, against a bar of 0.50 and 1.60 for predicting no change"}}, "known_limit": "Against 12 measured cases on GaN and SiC, ten of this method's conduction edges were within about 0.8 eV, as often high as low. MgO's was about 3 eV too low, and that of an oxide of Al and Ti 1.5 eV too high. So a change in the barrier for electrons between insulators was no better than predicting none.", "caveats": ["By our own rule, a cell is partly crystallised if its cations' strongest Bragg peak is over half a perfect crystal's. Glassy ones have 0.15 to 0.4 of it, and some lie between.", "The hybrid's gaps of these glasses can miss those of real films by about 2 eV either way. Silica's is 9.9 eV against a measured 8.9 (Afanas'ev and Stesmans, 2000), and MgO's barriers on GaN are 2.3 eV for holes and 0.1 for electrons, against a measured 1.2 and 2.8 (Supardan and colleagues, 2019)."], "quench_ps": 14.1, "partly_crystallised": false, "strongest_bragg_peak_of_the_cations": 0.123, "barriers_ev": {"electrons": 3.269, "holes": 1.675}, "r2scan_gap_at_one_k_point_ev": 2.872, "largest_force_left_ev_angstrom": 0.251, "structure_from_learned_potential": {"lattice_angstrom": [[9.228, 5.328, 0.0], [-9.228, 5.328, 0.0], [0.0, 0.0, 46.502]], "sites_fractional": [["Si", 0.0107, 0.5078, 0.5911], ["Si", 0.1705, 0.8381, 0.5878], ["Si", 0.0044, 0.0121, 0.59], ["Si", 0.1669, 0.3332, 0.5882], ["Si", 0.3333, 0.6693, 0.5877], ["Si", 0.3324, 0.1611, 0.5885], ["Si", 0.5047, 0.5055, 0.5893], ["Si", 0.6676, 0.8356, 0.5852], ["Si", 0.5049, 0.0022, 0.5891], ["Si", 0.6691, 0.3336, 0.5898], ["Si", 0.829, 0.6687, 0.5903], ["Si", 0.8258, 0.1639, 0.5906], ["C", 0.1681, 0.671, 0.5748], ["C", 0.3378, 0.0005, 0.5747], ["C", 0.1704, 0.169, 0.5748], ["C", 0.3349, 0.5012, 0.5763], ["C", 0.4998, 0.8346, 0.5746], ["C", 0.5002, 0.3339, 0.5775], ["C", 0.6676, 0.6675, 0.5741], ["C", 0.8365, 0.0046, 0.5755], ["C", 0.6669, 0.1689, 0.5751], ["C", 0.8379, 0.5041, 0.5782], ["C", 0.9992, 0.8378, 0.5779], ["C", 0.9979, 0.3338, 0.5775], ["Si", 0.1665, 0.6673, 0.5347], ["Si", 0.3346, 0.0, 0.5346], ["Si", 0.1671, 0.1668, 0.5347], ["Si", 0.3338, 0.5, 0.5352], ["Si", 0.4993, 0.8337, 0.5345], ["Si", 0.4998, 0.3332, 0.5357], ["Si", 0.6669, 0.6663, 0.5343], ["Si", 0.8347, 0.0016, 0.5349], ["Si", 0.6668, 0.1672, 0.535], ["Si", 0.8346, 0.5008, 0.5361], ["Si", 0.9992, 0.8341, 0.5358], ["Si", 0.9987, 0.3333, 0.5359], ["C", 0.1667, 0.5, 0.5218], ["C", 0.3333, 0.8333, 0.5218], ["C", 0.1667, 1.0, 0.5218], ["C", 0.3333, 0.3333, 0.5218], ["C", 0.5, 0.6667, 0.5218], ["C", 0.5, 0.1667, 0.5218], ["C", 0.6667, 0.5, 0.5218], ["C", 0.8333, 0.8333, 0.5218], ["C", 0.6667, 1.0, 0.5218], ["C", 0.8333, 0.3333, 0.5218], ["C", 0.0, 0.6667, 0.5218], ["C", 0.0, 0.1667, 0.5218], ["Si", 0.1667, 0.5, 0.481], ["Si", 0.3333, 0.8333, 0.481], ["Si", 0.1667, 1.0, 0.481], ["Si", 0.3333, 0.3333, 0.481], ["Si", 0.5, 0.6667, 0.481], ["Si", 0.5, 0.1667, 0.481], ["Si", 0.6667, 0.5, 0.481], ["Si", 0.8333, 0.8333, 0.481], ["Si", 0.6667, 1.0, 0.481], ["Si", 0.8333, 0.3333, 0.481], ["Si", 0.0, 0.6667, 0.481], ["Si", 0.0, 0.1667, 0.481], ["C", 0.1667, 0.6667, 0.4675], ["C", 0.3333, 0.0, 0.4675], ["C", 0.1667, 0.1667, 0.4675], ["C", 0.3333, 0.5, 0.4675], ["C", 0.5, 0.8333, 0.4675], ["C", 0.5, 0.3333, 0.4675], ["C", 0.6667, 0.6667, 0.4675], ["C", 0.8333, 0.0, 0.4675], ["C", 0.6667, 0.1667, 0.4675], ["C", 0.8333, 0.5, 0.4675], ["C", 0.0, 0.8333, 0.4675], ["C", 0.0, 0.3333, 0.4675], ["Si", 0.1667, 0.6667, 0.4269], ["Si", 0.3333, 0.0, 0.4269], ["Si", 0.1667, 0.1667, 0.4269], ["Si", 0.3333, 0.5, 0.4269], ["Si", 0.5, 0.8333, 0.4269], ["Si", 0.5, 0.3333, 0.4269], ["Si", 0.6667, 0.6667, 0.4269], ["Si", 0.8333, 0.0, 0.4269], ["Si", 0.6667, 0.1667, 0.4269], ["Si", 0.8333, 0.5, 0.4269], ["Si", 0.0, 0.8333, 0.4269], ["Si", 0.0, 0.3333, 0.4269], ["C", 1.0, 0.5, 0.4135], ["C", 0.1667, 0.8333, 0.4135], ["C", 0.0, 0.0, 0.4135], ["C", 0.1667, 0.3333, 0.4135], ["C", 0.3333, 0.6667, 0.4135], ["C", 0.3333, 0.1667, 0.4135], ["C", 0.5, 0.5, 0.4135], ["C", 0.6667, 0.8333, 0.4135], ["C", 0.5, 1.0, 0.4135], ["C", 0.6667, 0.3333, 0.4135], ["C", 0.8333, 0.6667, 0.4135], ["C", 0.8333, 0.1667, 0.4135], ["Si", 1.0, 0.5, 0.3727], ["Si", 0.1667, 0.8333, 0.3727], ["Si", 0.0, 0.0, 0.3727], ["Si", 0.1667, 0.3333, 0.3727], ["Si", 0.3333, 0.6667, 0.3727], ["Si", 0.3333, 0.1667, 0.3727], ["Si", 0.5, 0.5, 0.3727], ["Si", 0.6667, 0.8333, 0.3727], ["Si", 0.5, 1.0, 0.3727], ["Si", 0.6667, 0.3333, 0.3727], ["Si", 0.8333, 0.6667, 0.3727], ["Si", 0.8333, 0.1667, 0.3727], ["C", 0.1667, 0.6667, 0.3592], ["C", 0.3333, 0.0, 0.3592], ["C", 0.1667, 0.1667, 0.3592], ["C", 0.3333, 0.5, 0.3592], ["C", 0.5, 0.8333, 0.3592], ["C", 0.5, 0.3333, 0.3592], ["C", 0.6667, 0.6667, 0.3592], ["C", 0.8333, 0.0, 0.3592], ["C", 0.6667, 0.1667, 0.3592], ["C", 0.8333, 0.5, 0.3592], ["C", 0.0, 0.8333, 0.3592], ["C", 0.0, 0.3333, 0.3592], ["H", 0.1667, 0.6667, 0.3362], ["H", 0.3333, 0.0, 0.3362], ["H", 0.1667, 0.1667, 0.3362], ["H", 0.3333, 0.5, 0.3362], ["H", 0.5, 0.8333, 0.3362], ["H", 0.5, 0.3333, 0.3362], ["H", 0.6667, 0.6667, 0.3362], ["H", 0.8333, 0.0, 0.3362], ["H", 0.6667, 0.1667, 0.3362], ["H", 0.8333, 0.5, 0.3362], ["H", 0.0, 0.8333, 0.3362], ["H", 0.0, 0.3333, 0.3362], ["Si", 0.9982, 0.4981, 0.9998], ["Si", 0.1704, 0.8419, 0.9997], ["Si", 0.9951, 0.9959, 0.0004], ["Si", 0.1705, 0.3376, 0.0013], ["Si", 0.3327, 0.6646, 0.0006], ["Si", 0.3316, 0.1632, 0.9999], ["Si", 0.4969, 0.5025, 0.0004], ["Si", 0.6632, 0.8414, 0.9987], ["Si", 0.5025, 0.0004, 0.0003], ["Si", 0.6656, 0.3359, 0.0006], ["Si", 0.8363, 0.6744, 0.9998], ["Si", 0.8398, 0.1759, 0.0002], ["C", 0.1656, 0.6694, 0.0114], ["C", 0.3374, 0.0021, 0.0141], ["C", 0.1645, 0.1655, 0.0125], ["C", 0.334, 0.5017, 0.0158], ["C", 0.4972, 0.833, 0.0138], ["C", 0.4977, 0.3342, 0.0126], ["C", 0.6663, 0.6719, 0.0117], ["C", 0.8321, 0.0038, 0.0129], ["C", 0.6689, 0.17, 0.0131], ["C", 0.8328, 0.5036, 0.0126], ["C", 0.0023, 0.8353, 0.0145], ["C", 0.0039, 0.3371, 0.0146], ["Si", 0.1664, 0.6672, 0.0535], ["Si", 0.3341, 0.0002, 0.0544], ["Si", 0.1661, 0.1662, 0.0539], ["Si", 0.3335, 0.5004, 0.0552], ["Si", 0.4995, 0.8329, 0.0543], ["Si", 0.4993, 0.3333, 0.054], ["Si", 0.6664, 0.6681, 0.0535], ["Si", 0.8329, 0.0006, 0.0539], ["Si", 0.6671, 0.1672, 0.0541], ["Si", 0.8334, 0.5009, 0.0539], ["Si", 0.0005, 0.8335, 0.0545], ["Si", 0.0009, 0.334, 0.0547], ["C", 0.1667, 0.5, 0.0676], ["C", 0.3333, 0.8333, 0.0676], ["C", 0.1667, 1.0, 0.0676], ["C", 0.3333, 0.3333, 0.0676], ["C", 0.5, 0.6667, 0.0676], ["C", 0.5, 0.1667, 0.0676], ["C", 0.6667, 0.5, 0.0676], ["C", 0.8333, 0.8333, 0.0676], ["C", 0.6667, 1.0, 0.0676], ["C", 0.8333, 0.3333, 0.0676], ["C", 0.0, 0.6667, 0.0676], ["C", 0.0, 0.1667, 0.0676], ["Si", 0.1667, 0.5, 0.1083], ["Si", 0.3333, 0.8333, 0.1083], ["Si", 0.1667, 1.0, 0.1083], ["Si", 0.3333, 0.3333, 0.1083], ["Si", 0.5, 0.6667, 0.1083], ["Si", 0.5, 0.1667, 0.1083], ["Si", 0.6667, 0.5, 0.1083], ["Si", 0.8333, 0.8333, 0.1083], ["Si", 0.6667, 1.0, 0.1083], ["Si", 0.8333, 0.3333, 0.1083], ["Si", 0.0, 0.6667, 0.1083], ["Si", 0.0, 0.1667, 0.1083], ["C", 0.1667, 0.6667, 0.1219], ["C", 0.3333, 0.0, 0.1219], ["C", 0.1667, 0.1667, 0.1219], ["C", 0.3333, 0.5, 0.1219], ["C", 0.5, 0.8333, 0.1219], ["C", 0.5, 0.3333, 0.1219], ["C", 0.6667, 0.6667, 0.1219], ["C", 0.8333, 0.0, 0.1219], ["C", 0.6667, 0.1667, 0.1219], ["C", 0.8333, 0.5, 0.1219], ["C", 0.0, 0.8333, 0.1219], ["C", 0.0, 0.3333, 0.1219], ["Si", 0.1667, 0.6667, 0.1624], ["Si", 0.3333, 0.0, 0.1624], ["Si", 0.1667, 0.1667, 0.1624], ["Si", 0.3333, 0.5, 0.1624], ["Si", 0.5, 0.8333, 0.1624], ["Si", 0.5, 0.3333, 0.1624], ["Si", 0.6667, 0.6667, 0.1624], ["Si", 0.8333, 0.0, 0.1624], ["Si", 0.6667, 0.1667, 0.1624], ["Si", 0.8333, 0.5, 0.1624], ["Si", 0.0, 0.8333, 0.1624], ["Si", 0.0, 0.3333, 0.1624], ["C", 1.0, 0.5, 0.1759], ["C", 0.1667, 0.8333, 0.1759], ["C", 0.0, 0.0, 0.1759], ["C", 0.1667, 0.3333, 0.1759], ["C", 0.3333, 0.6667, 0.1759], ["C", 0.3333, 0.1667, 0.1759], ["C", 0.5, 0.5, 0.1759], ["C", 0.6667, 0.8333, 0.1759], ["C", 0.5, 1.0, 0.1759], ["C", 0.6667, 0.3333, 0.1759], ["C", 0.8333, 0.6667, 0.1759], ["C", 0.8333, 0.1667, 0.1759], ["Si", 1.0, 0.5, 0.2166], ["Si", 0.1667, 0.8333, 0.2166], ["Si", 0.0, 0.0, 0.2166], ["Si", 0.1667, 0.3333, 0.2166], ["Si", 0.3333, 0.6667, 0.2166], ["Si", 0.3333, 0.1667, 0.2166], ["Si", 0.5, 0.5, 0.2166], ["Si", 0.6667, 0.8333, 0.2166], ["Si", 0.5, 1.0, 0.2166], ["Si", 0.6667, 0.3333, 0.2166], ["Si", 0.8333, 0.6667, 0.2166], ["Si", 0.8333, 0.1667, 0.2166], ["C", 0.1667, 0.6667, 0.2301], ["C", 0.3333, 0.0, 0.2301], ["C", 0.1667, 0.1667, 0.2301], ["C", 0.3333, 0.5, 0.2301], ["C", 0.5, 0.8333, 0.2301], ["C", 0.5, 0.3333, 0.2301], ["C", 0.6667, 0.6667, 0.2301], ["C", 0.8333, 0.0, 0.2301], ["C", 0.6667, 0.1667, 0.2301], ["C", 0.8333, 0.5, 0.2301], ["C", 0.0, 0.8333, 0.2301], ["C", 0.0, 0.3333, 0.2301], ["H", 0.1667, 0.6667, 0.2532], ["H", 0.3333, 0.0, 0.2532], ["H", 0.1667, 0.1667, 0.2532], ["H", 0.3333, 0.5, 0.2532], ["H", 0.5, 0.8333, 0.2532], ["H", 0.5, 0.3333, 0.2532], ["H", 0.6667, 0.6667, 0.2532], ["H", 0.8333, 0.0, 0.2532], ["H", 0.6667, 0.1667, 0.2532], ["H", 0.8333, 0.5, 0.2532], ["H", 0.0, 0.8333, 0.2532], ["H", 0.0, 0.3333, 0.2532], ["O", 0.5479, 0.2802, 0.9163], ["B", 0.9697, 0.4248, 0.9012], ["La", 0.3711, 0.9155, 0.688], ["La", 0.802, 0.2505, 0.7151], ["B", 0.6614, 0.6003, 0.8628], ["O", 0.7328, 0.3235, 0.7716], ["O", 0.6824, 0.8425, 0.7256], ["O", 0.0587, 0.4495, 0.8784], ["O", 0.1169, 0.0737, 0.7053], ["O", 0.0553, 0.5355, 0.6256], ["O", 0.7494, 0.6701, 0.8405], ["O", 0.8915, 0.231, 0.7603], ["O", 0.6439, 0.9461, 0.661], ["B", 0.7748, 0.4669, 0.8835], ["B", 0.5001, 0.571, 0.7609], ["O", 0.6878, 0.1647, 0.8342], ["B", 0.6575, 0.0684, 0.6417], ["O", 0.3982, 0.3401, 0.8489], ["B", 0.1895, 0.5293, 0.8647], ["B", 0.5748, 0.8711, 0.7193], ["O", 0.6956, 0.1598, 0.8856], ["B", 0.9227, 0.8333, 0.9509], ["O", 0.8901, 0.6336, 0.7041], ["O", 0.335, 0.6311, 0.9656], ["O", 0.1762, 0.976, 0.6645], ["O", 0.332, 0.2054, 0.7835], ["O", 0.4494, 0.9625, 0.8892], ["B", 0.5991, 0.309, 0.9404], ["O", 0.6425, 0.0302, 0.7927], ["O", 0.3083, 0.1216, 0.6235], ["B", 0.2199, 0.15, 0.8017], ["B", 0.3628, 0.9948, 0.8727], ["B", 0.0537, 0.162, 0.7112], ["O", 0.8486, 0.7015, 0.9648], ["O", 0.3183, 0.6651, 0.6225], ["La", 0.8445, 0.5427, 0.8117], ["O", 0.5228, 0.0079, 0.6241], ["O", 0.5666, 0.6777, 0.7798], ["O", 0.0038, 0.4867, 0.7125], ["B", 0.7069, 0.2281, 0.8602], ["B", 0.6621, 0.6357, 0.6369], ["O", 0.9772, 0.9655, 0.9656], ["B", 0.1264, 0.1919, 0.6379], ["O", 0.181, 0.8752, 0.9646], ["O", 0.2304, 0.618, 0.7895], ["O", 0.6654, 0.3415, 0.9651], ["B", 0.3322, 0.4997, 0.9631], ["La", 0.1443, 0.3642, 0.7764], ["B", 0.5992, 0.9484, 0.9499], ["O", 0.4636, 0.4172, 0.7044], ["O", 0.6727, 0.3311, 0.6245], ["O", 0.5228, 0.5819, 0.8647], ["O", 0.2013, 0.3709, 0.9662], ["La", 0.9657, 0.9246, 0.8405], ["O", 0.8757, 0.4784, 0.9028], ["O", 0.5167, 0.9948, 0.965], ["O", 0.2144, 0.6448, 0.6672], ["B", 0.0012, 0.6125, 0.7099], ["La", 0.8759, 0.8459, 0.6995], ["O", 0.5896, 0.3547, 0.6694], ["O", 0.2311, 0.8884, 0.8631], ["B", 0.8517, 0.3111, 0.7781], ["O", 0.7952, 0.6682, 0.6256], ["O", 0.9132, 0.7867, 0.7933], ["O", 0.1978, 0.0167, 0.9229], ["O", 0.9142, 0.1072, 0.7027], ["B", 0.1804, 0.8326, 0.7386], ["O", 0.3664, 0.1625, 0.6881], ["B", 0.3954, 0.4623, 0.8578], ["B", 0.3449, 0.1941, 0.849], ["B", 0.9833, 0.8243, 0.7674], ["B", 0.2889, 0.7515, 0.794], ["O", 0.6585, 0.7199, 0.6609], ["O", 0.3649, 0.5215, 0.7493], ["O", 0.746, 0.3748, 0.8592], ["O", 0.7909, 0.1375, 0.625], ["O", 0.1308, 0.2919, 0.7247], ["O", 0.4086, 0.1365, 0.8656], ["B", 0.1924, 0.6149, 0.6392], ["B", 0.0635, 0.9557, 0.9093], ["O", 0.6286, 0.9837, 0.9219], ["La", 0.4848, 0.11, 0.7712], ["O", 0.0471, 0.0031, 0.884], ["O", 0.9406, 0.8859, 0.7471], ["O", 0.1618, 0.3178, 0.6233], ["O", 0.9453, 0.8387, 0.9225], ["B", 0.7084, 0.062, 0.8192], ["O", 0.9482, 0.3951, 0.7989], ["O", 0.6552, 0.8709, 0.9638], ["O", 0.7112, 0.5488, 0.8849], ["O", 0.0337, 0.694, 0.8411], ["O", 0.0296, 0.0551, 0.6252], ["O", 0.3208, 0.1375, 0.965], ["O", 0.7921, 0.0046, 0.8272], ["O", 0.1817, 0.8588, 0.6231], ["B", 0.2166, 0.1139, 0.6811], ["O", 0.665, 0.8348, 0.6196], ["O", 0.9845, 0.4683, 0.9651], ["O", 0.534, 0.5349, 0.6245], ["O", 0.9687, 0.3388, 0.923], ["O", 0.2368, 0.6694, 0.8571], ["O", 0.1916, 0.214, 0.6637], ["O", 0.0847, 0.1301, 0.7971], ["B", 0.9376, 0.3377, 0.9512], ["O", 0.8607, 0.2056, 0.9652], ["B", 0.6341, 0.284, 0.6522], ["B", 0.5394, 0.4131, 0.7286], ["B", 0.6516, 0.837, 0.6482], ["La", 0.7567, 0.9026, 0.7761], ["O", 0.1409, 0.7442, 0.7146], ["B", 0.2198, 0.9881, 0.6366], ["La", 0.2861, 0.512, 0.7012], ["O", 0.3099, 0.9529, 0.7366], ["O", 0.2369, 0.1056, 0.8299], ["O", 0.0894, 0.789, 0.7622], ["O", 0.5884, 0.0075, 0.7231], ["O", 0.5677, 0.3016, 0.7219], ["O", 0.6492, 0.1697, 0.6627], ["B", 0.2327, 0.0086, 0.9506], ["B", 0.5887, 0.0388, 0.8991], ["O", 0.2657, 0.4608, 0.8576], ["B", 0.1637, 0.7461, 0.854], ["B", 0.4893, 0.2996, 0.6928], ["O", 0.5756, 0.4963, 0.7522], ["O", 0.3445, 0.886, 0.798], ["O", 0.4611, 0.4977, 0.9654], ["O", 0.4446, 0.764, 0.7081]]}, "structure_after_r2scan": {"lattice_angstrom": [[9.228, 5.328, 0.0], [-9.228, 5.328, 0.0], [0.0, 0.0, 46.502]], "sites_fractional": [["Si", 0.0048, 0.5024, 0.5901], ["Si", 0.168, 0.8331, 0.5872], ["Si", 0.0001, 0.0073, 0.5896], ["Si", 0.164, 0.3286, 0.5891], ["Si", 0.3287, 0.6651, 0.5885], ["Si", 0.3281, 0.1563, 0.5889], ["Si", 0.5017, 0.5027, 0.5894], ["Si", 0.6649, 0.8331, 0.5856], ["Si", 0.5022, 0.9995, 0.5891], ["Si", 0.6657, 0.3308, 0.5903], ["Si", 0.8268, 0.6658, 0.5901], ["Si", 0.8229, 0.1608, 0.5906], ["C", 0.1649, 0.6666, 0.5744], ["C", 0.3354, 0.9976, 0.5746], ["C", 0.1675, 0.1659, 0.5749], ["C", 0.3317, 0.498, 0.5767], ["C", 0.4963, 0.8308, 0.5751], ["C", 0.4968, 0.3305, 0.5778], ["C", 0.6652, 0.6656, 0.5741], ["C", 0.8331, 0.0014, 0.5753], ["C", 0.6645, 0.1671, 0.5751], ["C", 0.8338, 0.5006, 0.5778], ["C", 0.9972, 0.8345, 0.5776], ["C", 0.9958, 0.3299, 0.5774], ["Si", 0.1664, 0.6667, 0.5346], ["Si", 0.3345, 0.9998, 0.5347], ["Si", 0.1669, 0.1665, 0.5349], ["Si", 0.3332, 0.4994, 0.5355], ["Si", 0.4985, 0.8328, 0.5348], ["Si", 0.499, 0.3324, 0.5359], ["Si", 0.6664, 0.666, 0.5345], ["Si", 0.8341, 0.001, 0.535], ["Si", 0.6664, 0.1668, 0.5352], ["Si", 0.8337, 0.5001, 0.536], ["Si", 0.9987, 0.8335, 0.5358], ["Si", 0.9984, 0.3322, 0.536], ["C", 0.1667, 0.5, 0.5218], ["C", 0.3333, 0.8333, 0.5218], ["C", 0.1667, 1.0, 0.5218], ["C", 0.3333, 0.3333, 0.5218], ["C", 0.5, 0.6667, 0.5218], ["C", 0.5, 0.1667, 0.5218], ["C", 0.6667, 0.5, 0.5218], ["C", 0.8333, 0.8333, 0.5218], ["C", 0.6667, 1.0, 0.5218], ["C", 0.8333, 0.3333, 0.5218], ["C", 0.0, 0.6667, 0.5218], ["C", 0.0, 0.1667, 0.5218], ["Si", 0.1667, 0.5, 0.481], ["Si", 0.3333, 0.8333, 0.481], ["Si", 0.1667, 1.0, 0.481], ["Si", 0.3333, 0.3333, 0.481], ["Si", 0.5, 0.6667, 0.481], ["Si", 0.5, 0.1667, 0.481], ["Si", 0.6667, 0.5, 0.481], ["Si", 0.8333, 0.8333, 0.481], ["Si", 0.6667, 1.0, 0.481], ["Si", 0.8333, 0.3333, 0.481], ["Si", 0.0, 0.6667, 0.481], ["Si", 0.0, 0.1667, 0.481], ["C", 0.1667, 0.6667, 0.4675], ["C", 0.3333, 0.0, 0.4675], ["C", 0.1667, 0.1667, 0.4675], ["C", 0.3333, 0.5, 0.4675], ["C", 0.5, 0.8333, 0.4675], ["C", 0.5, 0.3333, 0.4675], ["C", 0.6667, 0.6667, 0.4675], ["C", 0.8333, 0.0, 0.4675], ["C", 0.6667, 0.1667, 0.4675], ["C", 0.8333, 0.5, 0.4675], ["C", 0.0, 0.8333, 0.4675], ["C", 0.0, 0.3333, 0.4675], ["Si", 0.1667, 0.6667, 0.4269], ["Si", 0.3333, 0.0, 0.4269], ["Si", 0.1667, 0.1667, 0.4269], ["Si", 0.3333, 0.5, 0.4269], ["Si", 0.5, 0.8333, 0.4269], ["Si", 0.5, 0.3333, 0.4269], ["Si", 0.6667, 0.6667, 0.4269], ["Si", 0.8333, 0.0, 0.4269], ["Si", 0.6667, 0.1667, 0.4269], ["Si", 0.8333, 0.5, 0.4269], ["Si", 0.0, 0.8333, 0.4269], ["Si", 0.0, 0.3333, 0.4269], ["C", 1.0, 0.5, 0.4135], ["C", 0.1667, 0.8333, 0.4135], ["C", 0.0, 0.0, 0.4135], ["C", 0.1667, 0.3333, 0.4135], ["C", 0.3333, 0.6667, 0.4135], ["C", 0.3333, 0.1667, 0.4135], ["C", 0.5, 0.5, 0.4135], ["C", 0.6667, 0.8333, 0.4135], ["C", 0.5, 1.0, 0.4135], ["C", 0.6667, 0.3333, 0.4135], ["C", 0.8333, 0.6667, 0.4135], ["C", 0.8333, 0.1667, 0.4135], ["Si", 1.0, 0.5, 0.3727], ["Si", 0.1667, 0.8333, 0.3727], ["Si", 0.0, 0.0, 0.3727], ["Si", 0.1667, 0.3333, 0.3727], ["Si", 0.3333, 0.6667, 0.3727], ["Si", 0.3333, 0.1667, 0.3727], ["Si", 0.5, 0.5, 0.3727], ["Si", 0.6667, 0.8333, 0.3727], ["Si", 0.5, 1.0, 0.3727], ["Si", 0.6667, 0.3333, 0.3727], ["Si", 0.8333, 0.6667, 0.3727], ["Si", 0.8333, 0.1667, 0.3727], ["C", 0.1667, 0.6667, 0.3592], ["C", 0.3333, 0.0, 0.3592], ["C", 0.1667, 0.1667, 0.3592], ["C", 0.3333, 0.5, 0.3592], ["C", 0.5, 0.8333, 0.3592], ["C", 0.5, 0.3333, 0.3592], ["C", 0.6667, 0.6667, 0.3592], ["C", 0.8333, 0.0, 0.3592], ["C", 0.6667, 0.1667, 0.3592], ["C", 0.8333, 0.5, 0.3592], ["C", 0.0, 0.8333, 0.3592], ["C", 0.0, 0.3333, 0.3592], ["H", 0.1667, 0.6667, 0.3362], ["H", 0.3333, 0.0, 0.3362], ["H", 0.1667, 0.1667, 0.3362], ["H", 0.3333, 0.5, 0.3362], ["H", 0.5, 0.8333, 0.3362], ["H", 0.5, 0.3333, 0.3362], ["H", 0.6667, 0.6667, 0.3362], ["H", 0.8333, 0.0, 0.3362], ["H", 0.6667, 0.1667, 0.3362], ["H", 0.8333, 0.5, 0.3362], ["H", 0.0, 0.8333, 0.3362], ["H", 0.0, 0.3333, 0.3362], ["Si", 0.9987, 0.4959, 0.9996], ["Si", 0.1715, 0.8403, 0.9998], ["Si", 0.996, 0.9946, 0.0003], ["Si", 0.1711, 0.3358, 0.0015], ["Si", 0.3335, 0.6635, 0.0006], ["Si", 0.333, 0.1619, 0.9999], ["Si", 0.498, 0.5006, 0.0004], ["Si", 0.6644, 0.8368, 0.9999], ["Si", 0.5044, 0.9975, 0.0004], ["Si", 0.666, 0.3341, 0.0004], ["Si", 0.8373, 0.673, 0.9997], ["Si", 0.8403, 0.1734, 0.0006], ["C", 0.166, 0.6677, 0.0114], ["C", 0.3391, 0.0006, 0.0141], ["C", 0.1656, 0.1641, 0.0125], ["C", 0.3348, 0.5004, 0.016], ["C", 0.4978, 0.8306, 0.0144], ["C", 0.4988, 0.3328, 0.0127], ["C", 0.6674, 0.6687, 0.0122], ["C", 0.8333, 0.0021, 0.0133], ["C", 0.6694, 0.1687, 0.0131], ["C", 0.8335, 0.502, 0.0123], ["C", 0.0032, 0.8341, 0.0145], ["C", 0.0047, 0.3356, 0.0148], ["Si", 0.1664, 0.6669, 0.0534], ["Si", 0.3345, 0.9999, 0.0542], ["Si", 0.1661, 0.1659, 0.0538], ["Si", 0.3336, 0.5002, 0.0552], ["Si", 0.4992, 0.8323, 0.0544], ["Si", 0.4993, 0.333, 0.0539], ["Si", 0.6665, 0.6671, 0.0536], ["Si", 0.8333, 0.0005, 0.054], ["Si", 0.667, 0.167, 0.054], ["Si", 0.8336, 0.5007, 0.0537], ["Si", 0.0007, 0.8333, 0.0544], ["Si", 0.0011, 0.3337, 0.0546], ["C", 0.1667, 0.5, 0.0676], ["C", 0.3333, 0.8333, 0.0676], ["C", 0.1667, 1.0, 0.0676], ["C", 0.3333, 0.3333, 0.0676], ["C", 0.5, 0.6667, 0.0676], ["C", 0.5, 0.1667, 0.0676], ["C", 0.6667, 0.5, 0.0676], ["C", 0.8333, 0.8333, 0.0676], ["C", 0.6667, 1.0, 0.0676], ["C", 0.8333, 0.3333, 0.0676], ["C", 0.0, 0.6667, 0.0676], ["C", 0.0, 0.1667, 0.0676], ["Si", 0.1667, 0.5, 0.1083], ["Si", 0.3333, 0.8333, 0.1083], ["Si", 0.1667, 1.0, 0.1083], ["Si", 0.3333, 0.3333, 0.1083], ["Si", 0.5, 0.6667, 0.1083], ["Si", 0.5, 0.1667, 0.1083], ["Si", 0.6667, 0.5, 0.1083], ["Si", 0.8333, 0.8333, 0.1083], ["Si", 0.6667, 1.0, 0.1083], ["Si", 0.8333, 0.3333, 0.1083], ["Si", 0.0, 0.6667, 0.1083], ["Si", 0.0, 0.1667, 0.1083], ["C", 0.1667, 0.6667, 0.1219], ["C", 0.3333, 0.0, 0.1219], ["C", 0.1667, 0.1667, 0.1219], ["C", 0.3333, 0.5, 0.1219], ["C", 0.5, 0.8333, 0.1219], ["C", 0.5, 0.3333, 0.1219], ["C", 0.6667, 0.6667, 0.1219], ["C", 0.8333, 0.0, 0.1219], ["C", 0.6667, 0.1667, 0.1219], ["C", 0.8333, 0.5, 0.1219], ["C", 0.0, 0.8333, 0.1219], ["C", 0.0, 0.3333, 0.1219], ["Si", 0.1667, 0.6667, 0.1624], ["Si", 0.3333, 0.0, 0.1624], ["Si", 0.1667, 0.1667, 0.1624], ["Si", 0.3333, 0.5, 0.1624], ["Si", 0.5, 0.8333, 0.1624], ["Si", 0.5, 0.3333, 0.1624], ["Si", 0.6667, 0.6667, 0.1624], ["Si", 0.8333, 0.0, 0.1624], ["Si", 0.6667, 0.1667, 0.1624], ["Si", 0.8333, 0.5, 0.1624], ["Si", 0.0, 0.8333, 0.1624], ["Si", 0.0, 0.3333, 0.1624], ["C", 1.0, 0.5, 0.1759], ["C", 0.1667, 0.8333, 0.1759], ["C", 0.0, 0.0, 0.1759], ["C", 0.1667, 0.3333, 0.1759], ["C", 0.3333, 0.6667, 0.1759], ["C", 0.3333, 0.1667, 0.1759], ["C", 0.5, 0.5, 0.1759], ["C", 0.6667, 0.8333, 0.1759], ["C", 0.5, 1.0, 0.1759], ["C", 0.6667, 0.3333, 0.1759], ["C", 0.8333, 0.6667, 0.1759], ["C", 0.8333, 0.1667, 0.1759], ["Si", 1.0, 0.5, 0.2166], ["Si", 0.1667, 0.8333, 0.2166], ["Si", 0.0, 0.0, 0.2166], ["Si", 0.1667, 0.3333, 0.2166], ["Si", 0.3333, 0.6667, 0.2166], ["Si", 0.3333, 0.1667, 0.2166], ["Si", 0.5, 0.5, 0.2166], ["Si", 0.6667, 0.8333, 0.2166], ["Si", 0.5, 1.0, 0.2166], ["Si", 0.6667, 0.3333, 0.2166], ["Si", 0.8333, 0.6667, 0.2166], ["Si", 0.8333, 0.1667, 0.2166], ["C", 0.1667, 0.6667, 0.2301], ["C", 0.3333, 0.0, 0.2301], ["C", 0.1667, 0.1667, 0.2301], ["C", 0.3333, 0.5, 0.2301], ["C", 0.5, 0.8333, 0.2301], ["C", 0.5, 0.3333, 0.2301], ["C", 0.6667, 0.6667, 0.2301], ["C", 0.8333, 0.0, 0.2301], ["C", 0.6667, 0.1667, 0.2301], ["C", 0.8333, 0.5, 0.2301], ["C", 0.0, 0.8333, 0.2301], ["C", 0.0, 0.3333, 0.2301], ["H", 0.1667, 0.6667, 0.2532], ["H", 0.3333, 0.0, 0.2532], ["H", 0.1667, 0.1667, 0.2532], ["H", 0.3333, 0.5, 0.2532], ["H", 0.5, 0.8333, 0.2532], ["H", 0.5, 0.3333, 0.2532], ["H", 0.6667, 0.6667, 0.2532], ["H", 0.8333, 0.0, 0.2532], ["H", 0.6667, 0.1667, 0.2532], ["H", 0.8333, 0.5, 0.2532], ["H", 0.0, 0.8333, 0.2532], ["H", 0.0, 0.3333, 0.2532], ["O", 0.5654, 0.2008, 0.9189], ["B", 0.9725, 0.3935, 0.9008], ["La", 0.3203, 0.8571, 0.6895], ["La", 0.7618, 0.1732, 0.7124], ["B", 0.653, 0.5395, 0.8623], ["O", 0.6892, 0.2178, 0.7612], ["O", 0.652, 0.8037, 0.7256], ["O", 0.0537, 0.416, 0.8769], ["O", 0.0971, 0.0327, 0.7053], ["O", 0.0413, 0.524, 0.6247], ["O", 0.7559, 0.6169, 0.8428], ["O", 0.851, 0.1255, 0.7603], ["O", 0.6411, 0.9445, 0.6612], ["B", 0.7693, 0.4165, 0.8823], ["B", 0.4459, 0.5233, 0.7613], ["O", 0.6612, 0.1114, 0.8346], ["B", 0.6526, 0.0655, 0.6416], ["O", 0.3676, 0.2817, 0.8451], ["B", 0.1924, 0.4905, 0.866], ["B", 0.5368, 0.8182, 0.7182], ["O", 0.7206, 0.1313, 0.8843], ["B", 0.9272, 0.833, 0.9508], ["O", 0.9101, 0.6169, 0.7012], ["O", 0.3352, 0.6294, 0.9657], ["O", 0.1556, 0.9527, 0.6629], ["O", 0.2971, 0.1631, 0.7775], ["O", 0.4711, 0.9406, 0.8895], ["B", 0.6076, 0.2678, 0.9414], ["O", 0.6007, 0.9686, 0.7943], ["O", 0.2968, 0.1105, 0.6236], ["B", 0.2205, 0.1051, 0.8015], ["B", 0.3823, 0.9684, 0.8732], ["B", 0.0249, 0.1113, 0.7103], ["O", 0.8512, 0.7013, 0.9649], ["O", 0.3053, 0.6569, 0.6233], ["La", 0.8945, 0.5183, 0.8123], ["O", 0.5196, 0.0051, 0.624], ["O", 0.5032, 0.6264, 0.7812], ["O", 0.9524, 0.41, 0.7049], ["B", 0.711, 0.1889, 0.8588], ["B", 0.6599, 0.6346, 0.6363], ["O", 0.9798, 0.9646, 0.9655], ["B", 0.1164, 0.178, 0.6384], ["O", 0.1846, 0.8736, 0.9649], ["O", 0.159, 0.5248, 0.799], ["O", 0.6625, 0.3407, 0.9649], ["B", 0.3329, 0.4985, 0.9632], ["La", 0.1031, 0.2798, 0.7762], ["B", 0.6065, 0.9388, 0.951], ["O", 0.4232, 0.3812, 0.7038], ["O", 0.6693, 0.3306, 0.625], ["O", 0.5157, 0.5241, 0.8617], ["O", 0.2025, 0.3694, 0.9665], ["La", 0.9395, 0.8847, 0.8415], ["O", 0.8681, 0.4337, 0.9024], ["O", 0.5241, 0.9882, 0.9654], ["O", 0.1847, 0.6191, 0.6672], ["B", 0.9828, 0.5485, 0.7081], ["La", 0.8543, 0.7992, 0.7001], ["O", 0.5607, 0.3342, 0.6685], ["O", 0.2522, 0.8587, 0.8641], ["B", 0.8033, 0.2121, 0.7734], ["O", 0.7922, 0.6641, 0.6254], ["O", 0.8915, 0.7453, 0.7958], ["O", 0.2058, 0.0143, 0.923], ["O", 0.8877, 0.0492, 0.7001], ["B", 0.1359, 0.7451, 0.7416], ["O", 0.3452, 0.1297, 0.6877], ["B", 0.3838, 0.4086, 0.8562], ["B", 0.3528, 0.1473, 0.8458], ["B", 0.9483, 0.7667, 0.7689], ["B", 0.2478, 0.6576, 0.7944], ["O", 0.6587, 0.7183, 0.6606], ["O", 0.3084, 0.4696, 0.7501], ["O", 0.756, 0.3364, 0.857], ["O", 0.7878, 0.1348, 0.625], ["O", 0.0898, 0.2385, 0.7249], ["O", 0.4198, 0.1084, 0.8661], ["B", 0.1746, 0.6001, 0.6388], ["B", 0.0746, 0.9474, 0.9083], ["O", 0.6462, 0.9735, 0.9236], ["La", 0.4408, 0.0373, 0.7692], ["O", 0.0635, 0.9827, 0.8815], ["O", 0.9103, 0.8311, 0.7486], ["O", 0.1596, 0.3078, 0.6243], ["O", 0.9534, 0.8372, 0.9225], ["B", 0.6766, 0.0075, 0.8193], ["O", 0.8926, 0.3084, 0.7937], ["O", 0.6566, 0.8582, 0.9652], ["O", 0.6838, 0.4754, 0.8852], ["O", 0.0532, 0.6611, 0.8443], ["O", 0.0196, 0.0455, 0.6249], ["O", 0.3256, 0.1364, 0.965], ["O", 0.7665, 0.9548, 0.8262], ["O", 0.1808, 0.8473, 0.6225], ["B", 0.1962, 0.0834, 0.681], ["O", 0.6647, 0.8346, 0.6199], ["O", 0.9857, 0.4629, 0.965], ["O", 0.5305, 0.5343, 0.6245], ["O", 0.9925, 0.3315, 0.9245], ["O", 0.2538, 0.6357, 0.8612], ["O", 0.1698, 0.1904, 0.6654], ["O", 0.0849, 0.0855, 0.8067], ["B", 0.9481, 0.3327, 0.9518], ["O", 0.8633, 0.2013, 0.9657], ["B", 0.6229, 0.2771, 0.6522], ["B", 0.4994, 0.3781, 0.728], ["B", 0.6518, 0.8368, 0.6486], ["La", 0.7112, 0.8382, 0.7763], ["O", 0.1234, 0.6388, 0.7225], ["B", 0.2109, 0.9741, 0.6359], ["La", 0.2373, 0.4617, 0.7013], ["O", 0.2429, 0.881, 0.7367], ["O", 0.2811, 0.0555, 0.8231], ["O", 0.0337, 0.7031, 0.7635], ["O", 0.5316, 0.9466, 0.7234], ["O", 0.5405, 0.2779, 0.7205], ["O", 0.6451, 0.1666, 0.6625], ["B", 0.2384, 0.0067, 0.9507], ["B", 0.609, 0.0229, 0.8997], ["O", 0.2587, 0.4131, 0.8599], ["B", 0.1844, 0.7152, 0.8569], ["B", 0.4632, 0.2712, 0.6923], ["O", 0.5312, 0.4627, 0.7515], ["O", 0.3142, 0.7909, 0.7899], ["O", 0.4615, 0.4964, 0.9656], ["O", 0.4183, 0.7113, 0.7041]]}, "definitions": "The barrier for holes is the channel's valence edge less the insulator's, and that for electrons is the insulator's conduction edge less the channel's. By our own rule, the glass's valence edge passes over one filled level for every 20 anions, which in oxides usually puts it 0.2 to 0.7 eV under the highest, and with nitrogen can put it further. Its conduction edge passes over up to as many empty levels that are spread over fewer than ten atoms.", "run_times": ["r²SCAN and HSE06 on the channel's crystal (8 atoms): 8 s on 16 vCPUs (Intel Xeon).", "melt, quench and vibrations of the glass with PET-MAD, 6 runs (125 atoms): 1,100 to 3,054 s each on 4 vCPUs (AMD EPYC, Intel Xeon).", "r²SCAN relaxation of the glass in the DFT code, 6 runs (125 atoms): 341 to 1,145 s each on 16 vCPUs (AMD EPYC, Intel Xeon).", "levels of the glass in the DFT code, once with HSE06 and twice with dielectric-dependent PBE0, 6 runs (125 atoms): 296 to 749 s each on 16 vCPUs (AMD EPYC, Intel Xeon).", "melt and quench of the insulator on the channel with PET-MAD, 10 runs (295 atoms): 1,241 to 2,439 s each on 16 vCPUs (AMD EPYC).", "r²SCAN relaxation of the stack in the DFT code, 10 runs (391 atoms): 272 to 603 s each on 16 vCPUs (AMD EPYC, Intel Xeon)."]}